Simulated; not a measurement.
{"series": "Ions by the loss of Cl from TiF₃₋ₙClₙ, in the gas", "what_changes": "the number of F ligands that Cl replaces, n", "about": "These values are gathered from the members' own records, and the series may have further members that aren't given here. A pair of members is compared in the methods that have both. The methods disagree on it if two put it in opposite orders, each by more than any stated margin, and it's otherwise too close to tell if one is within that margin. Signs are counted likewise. A percentage is null where the mean size is within the margin. Agreement between methods doesn't show that they're right.", "quantities": [{"quantity": "the threshold at 0 K of dissociative attachment, with the electron on what is lost, in eV", "methods_and_checks": ["A threshold is the least energy that an electron has to bring for the parts at rest, with no barrier or resonance calculated, and a negative one means that the step gives out energy. Single points in PySCF, in a triple-zeta basis with diffuse functions (quadruple zeta for CCSD(T)), on ωB97X-D3(BJ) structures, with a shared spin–orbit shift and, unless the value is vertical, zero-point energy. A member may never have been made. Each ion has the lowest form that any start reached. Other isomers weren't searched for, and may lie lower. Thresholds of attachment aren't checked against measurements."], "members": [{"member": "e⁻ + TiF2Cl → TiF2 + Cl⁻", "ωB97M-V": 1.17, "PBE0-D3(BJ)": 1.23, "r²SCAN-D4": 1.35, "B2GP-PLYP-D3(BJ)": 1.25, "CCSD(T)": 1.36}, {"member": "e⁻ + TiFCl2 → TiFCl + Cl⁻", "ωB97M-V": 1.02, "PBE0-D3(BJ)": 1.13, "r²SCAN-D4": 1.27, "B2GP-PLYP-D3(BJ)": 1.15, "CCSD(T)": 1.25}, {"member": "e⁻ + TiCl3 → TiCl2 + Cl⁻", "ωB97M-V": 0.8, "PBE0-D3(BJ)": 0.94, "r²SCAN-D4": 1.13, "B2GP-PLYP-D3(BJ)": 0.96, "CCSD(T)": 1.04}], "agreement": {"margin": 0.05, "all methods": {"on_each_member's_sign": {"agree": 3, "disagree": 0}, "on_each_pair's_order": {"agree": 3, "disagree": 0}}, "PBE0-D3(BJ) against ωB97M-V": {"on_each_member's_sign": {"agree": 3, "disagree": 0}, "on_each_pair's_order": {"agree": 3, "disagree": 0}, "mean_difference": 0.103, "mean_absolute_difference_as_percent_of_the_mean_size": 10.4, "mean_absolute_difference_in_changes_between_members_as_percent_of_their_mean_size": 21.6}, "r²SCAN-D4 against ωB97M-V": {"on_each_member's_sign": {"agree": 3, "disagree": 0}, "on_each_pair's_order": {"agree": 3, "disagree": 0}, "mean_difference": 0.253, "mean_absolute_difference_as_percent_of_the_mean_size": 25.4, "mean_absolute_difference_in_changes_between_members_as_percent_of_their_mean_size": 40.5}, "B2GP-PLYP-D3(BJ) against ωB97M-V": {"on_each_member's_sign": {"agree": 3, "disagree": 0}, "on_each_pair's_order": {"agree": 3, "disagree": 0}, "mean_difference": 0.123, "mean_absolute_difference_as_percent_of_the_mean_size": 12.4, "mean_absolute_difference_in_changes_between_members_as_percent_of_their_mean_size": 21.6}, "CCSD(T) against ωB97M-V": {"on_each_member's_sign": {"agree": 3, "disagree": 0}, "on_each_pair's_order": {"agree": 3, "disagree": 0}, "mean_difference": 0.22, "mean_absolute_difference_as_percent_of_the_mean_size": 22.1, "mean_absolute_difference_in_changes_between_members_as_percent_of_their_mean_size": 13.5}}}, {"quantity": "the threshold at 0 K of dissociative ionisation, in eV", "methods_and_checks": ["A threshold is the least energy that an electron has to bring for the parts at rest, with no barrier or resonance calculated, and a negative one means that the step gives out energy. Single points in PySCF, in a triple-zeta basis with diffuse functions (quadruple zeta for CCSD(T)), on ωB97X-D3(BJ) structures, with a shared spin–orbit shift and, unless the value is vertical, zero-point energy. A member may never have been made. Each ion has the lowest form that any start reached. Other isomers weren't searched for, and may lie lower. The check that follows covers only the members that are marked as within it. On 16 measured thresholds of dissociative ionisation (of halomethanes, three hydrides and three carbonyls), ωB97M-V is off by a mean of 0.25 eV (2.1%), which passes the limit of 3% that was set beforehand, as do its trends."], "members": [{"member": "e⁻ + TiF2Cl → TiF2⁺ + Cl + 2 e⁻", "ωB97M-V": 12.6, "PBE0-D3(BJ)": 12.65, "r²SCAN-D4": 12.79, "B2GP-PLYP-D3(BJ)": 12.65, "CCSD(T)": 12.76}, {"member": "e⁻ + TiFCl2 → TiFCl⁺ + Cl + 2 e⁻", "note": "In PBE0-D3(BJ) and r²SCAN-D4, TiFCl⁺ slid away from the electronic state that it started in.", "ωB97M-V": 12.58, "PBE0-D3(BJ)": 12.6, "r²SCAN-D4": 12.72, "B2GP-PLYP-D3(BJ)": 12.64, "CCSD(T)": 12.75}], "agreement": {"margin": 0.05, "all methods": {"on_each_member's_sign": {"agree": 2, "disagree": 0}, "on_each_pair's_order": {"agree": 0, "disagree": 0, "too_close_to_tell": 1}}, "PBE0-D3(BJ) against ωB97M-V": {"on_each_member's_sign": {"agree": 2, "disagree": 0}, "on_each_pair's_order": {"agree": 0, "disagree": 0, "too_close_to_tell": 1}, "mean_difference": 0.035, "mean_absolute_difference_as_percent_of_the_mean_size": 0.3, "mean_absolute_difference_in_changes_between_members_as_percent_of_their_mean_size": null}, "r²SCAN-D4 against ωB97M-V": {"on_each_member's_sign": {"agree": 2, "disagree": 0}, "on_each_pair's_order": {"agree": 0, "disagree": 0, "too_close_to_tell": 1}, "mean_difference": 0.165, "mean_absolute_difference_as_percent_of_the_mean_size": 1.3, "mean_absolute_difference_in_changes_between_members_as_percent_of_their_mean_size": null}, "B2GP-PLYP-D3(BJ) against ωB97M-V": {"on_each_member's_sign": {"agree": 2, "disagree": 0}, "on_each_pair's_order": {"agree": 0, "disagree": 0, "too_close_to_tell": 1}, "mean_difference": 0.055, "mean_absolute_difference_as_percent_of_the_mean_size": 0.4, "mean_absolute_difference_in_changes_between_members_as_percent_of_their_mean_size": null}, "CCSD(T) against ωB97M-V": {"on_each_member's_sign": {"agree": 2, "disagree": 0}, "on_each_pair's_order": {"agree": 0, "disagree": 0, "too_close_to_tell": 1}, "mean_difference": 0.165, "mean_absolute_difference_as_percent_of_the_mean_size": 1.3, "mean_absolute_difference_in_changes_between_members_as_percent_of_their_mean_size": null}}}, {"quantity": "the threshold at 0 K of dissociative attachment, with the electron on what remains, in eV", "methods_and_checks": ["A threshold is the least energy that an electron has to bring for the parts at rest, with no barrier or resonance calculated, and a negative one means that the step gives out energy. Single points in PySCF, in a triple-zeta basis with diffuse functions (quadruple zeta for CCSD(T)), on ωB97X-D3(BJ) structures, with a shared spin–orbit shift and, unless the value is vertical, zero-point energy. A member may never have been made. Each ion has the lowest form that any start reached. Other isomers weren't searched for, and may lie lower. Thresholds of attachment aren't checked against measurements."], "members": [{"member": "e⁻ + TiF2Cl → TiF2⁻ + Cl", "ωB97M-V": 3.68, "PBE0-D3(BJ)": 3.91, "r²SCAN-D4": 4.09, "B2GP-PLYP-D3(BJ)": 3.78, "CCSD(T)": 3.78}, {"member": "e⁻ + TiFCl2 → TiFCl⁻ + Cl", "note": "The methods disagree on the spin of TiFCl⁻: the quartet is lower in PBE0-D3(BJ) and r²SCAN-D4, by up to 0.04 eV. The relaxed TiFCl⁻ is taken as the doublet in every method. In the reference determinant of B2GP-PLYP-D3(BJ), TiFCl⁻ is a mixture of spins (⟨S²⟩ is 0.93, against 0.75 for a pure doublet), which makes B2GP-PLYP-D3(BJ) less sure.", "ωB97M-V": 3.38, "PBE0-D3(BJ)": 3.64, "r²SCAN-D4": 3.83, "B2GP-PLYP-D3(BJ)": 3.58, "CCSD(T)": 3.55}], "agreement": {"margin": 0.05, "all methods": {"on_each_member's_sign": {"agree": 2, "disagree": 0}, "on_each_pair's_order": {"agree": 1, "disagree": 0}}, "PBE0-D3(BJ) against ωB97M-V": {"on_each_member's_sign": {"agree": 2, "disagree": 0}, "on_each_pair's_order": {"agree": 1, "disagree": 0}, "mean_difference": 0.245, "mean_absolute_difference_as_percent_of_the_mean_size": 6.9, "mean_absolute_difference_in_changes_between_members_as_percent_of_their_mean_size": 10.0}, "r²SCAN-D4 against ωB97M-V": {"on_each_member's_sign": {"agree": 2, "disagree": 0}, "on_each_pair's_order": {"agree": 1, "disagree": 0}, "mean_difference": 0.43, "mean_absolute_difference_as_percent_of_the_mean_size": 12.2, "mean_absolute_difference_in_changes_between_members_as_percent_of_their_mean_size": 13.3}, "B2GP-PLYP-D3(BJ) against ωB97M-V": {"on_each_member's_sign": {"agree": 2, "disagree": 0}, "on_each_pair's_order": {"agree": 1, "disagree": 0}, "mean_difference": 0.15, "mean_absolute_difference_as_percent_of_the_mean_size": 4.2, "mean_absolute_difference_in_changes_between_members_as_percent_of_their_mean_size": 33.3}, "CCSD(T) against ωB97M-V": {"on_each_member's_sign": {"agree": 2, "disagree": 0}, "on_each_pair's_order": {"agree": 1, "disagree": 0}, "mean_difference": 0.135, "mean_absolute_difference_as_percent_of_the_mean_size": 3.8, "mean_absolute_difference_in_changes_between_members_as_percent_of_their_mean_size": 23.3}}}]}